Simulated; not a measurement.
{"formula": "La3NiIn5", "space_group": "P-62m", "property": "relaxed structure and formation energy", "method": {"name": "r²SCAN", "program": "dft", "known_error": "On alloys and other crystals with few anions or none in our tests, it missed measured formation enthalpies by 0.05 eV per atom and volumes by 1.5% on average. Its competing phases and elements may have used any of our builds. Put on one zero, their energies agreed within 0.13 meV per atom in nine of ten, but about one magnetic run in fifty ended in another state."}, "notes": ["The hull is built from a list of measured and predicted phases of these elements, in the same method. Most of those were relaxed by a learned potential and then loosely by DFT, which in a few left the potential's cell as it was.", "In our tests the cohesive energies of 22 transition metals missed by 0.4 eV per atom on average, and a compound carries its elements' errors in proportion.", "The states at the Fermi level are averaged over about 0.1 eV.", "A label such as In1 counts that element's sites, in the structure's order.", "The formation energy is relative to double hcp La, ferromagnetic fcc Ni and tetragonal In.", "Our list of phases has no other structure of this formula, so none was compared."], "structure": {"cell": {"a": 7.691, "c": 4.661}, "sites": [["La", "3f", 0.3865, 0, 0], ["Ni", "1a", 0, 0, 0], ["In", "2d", "1/3", "2/3", 0.5], ["In", "3g", 0.7678, 0, 0.5]], "relaxed_in": "r²SCAN", "before_relaxation": {"source": "a guess, made by putting other elements into a known structure and scaling its cell", "space_group": "P-62m", "cell": {"a": 7.667, "c": 4.715}, "sites": [["La", "3f", 0.4069, 0, 0], ["Ni", "1a", 0, 0, 0], ["In", "2d", "1/3", "2/3", 0.5], ["In", "3g", 0.7635, 0, 0.5]]}}, "values": {"formation_energy_eV_per_atom": -0.62, "energy_above_hull_meV_per_atom": 9, "cohesive_energy_eV_per_atom": 3.78, "band_gap_eV": 0.0, "states_at_fermi_level_per_eV_per_atom": 0.44, "unenhanced_sommerfeld_coefficient_mJ_per_K2_per_mol_of_atoms": 1.04, "density_g_per_cm3": 7.3, "volume_Å3_per_atom": 26.53, "magnetic_order": "none", "dimensions_of_bonding": 3, "is_polar": false, "nearest_neighbours_Å": {"Ni–In": 2.94, "La–Ni": 2.97, "In–In": 3.03}, "neighbours": {"La": "1 Ni at 2.97 Å and 10 In (4 at 3.34, 4 at 3.49 and 2 at 3.75 Å)", "Ni": "6 In at 2.94 Å and 3 La at 2.97 Å", "In1": "3 In at 3.03 Å and 6 La at 3.34 Å", "In2": "2 Ni at 2.94 Å, 4 In (2 at 3.03 and 2 at 3.09 Å) and 6 La (4 at 3.49 and 2 at 3.75 Å) [distorted cuboctahedron]"}, "lowest_mixture_of_other_formulas": [{"formula": "LaIn2", "space_group": "Imma", "share_of_atoms": 0.667, "formation_energy_eV_per_atom": -0.67, "structure_is_from": "the Materials Project"}, {"formula": "LaNiIn", "space_group": "C2/m", "share_of_atoms": 0.333, "formation_energy_eV_per_atom": -0.543, "structure_is_from": "OQMD"}], "energy_above_that_mixture_meV_per_atom": 9}, "notes_on_the_results": {"notes": ["DFT reaches this structure both by itself and after a learned potential has taken the relaxation's first steps. No distortion of lower symmetry was looked for, except any that an order of spins or orbitals brings, so the crystal may be unstable against one.", "No lower state came from starting with parallel or opposed spins."]}, "run_times": {"relaxation_and_ground_state": ["The learned potential PET-OMat, first guess at the structure, which DFT may not use (9 atoms): 8 s on 4 vCPUs (Intel Xeon).", "r²SCAN single point, 8 runs (9 atoms): from 12 s (200 k-points, light settings) to 28 s (200 k-points, spin-polarised, light settings) on 4 vCPUs, summing to 2.8 min.", "r²SCAN single point, 3 runs (18 atoms, spin-polarised, light settings): from 11 s (100 k-points) to 26 s (144 k-points) on 16 vCPUs (AMD EPYC), summing to 60 s.", "r²SCAN relaxation, 2 runs (9 atoms, 4 steps): 18 s (96 k-points) and 24 s (200 k-points) on 4 vCPUs (AMD EPYC).", "r²SCAN single point with band energies (9 atoms, 225 k-points, bands at 108 k-points): 14 s on 16 vCPUs (AMD EPYC).", "Together these used 34 vCPU-minutes."]}}